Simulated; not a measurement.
{"series": "The residual resistivity of amorphous Ti–B–N with Ti:B about 4:1", "what_changes": "the share of N", "about": "These values are gathered from the members' own records, and the series may have further members that aren't given here. A pair of members is compared in the methods that have both. The methods disagree on it if two put it in opposite orders, each by more than any stated margin, and it's otherwise too close to tell if one is within that margin. Signs are counted likewise. A percentage is null where the mean size is within the margin. Agreement between methods doesn't show that they're right.", "quantities": [{"quantity": "the residual resistivity, in µΩ·cm", "methods_and_checks": ["The Kubo–Greenwood formula on plane-wave DFT in VASP, with our own extrapolation from an added scattering rate η to none, in three glasses of about 140 atoms that a learned potential quenched, with their atoms at rest after relaxations by a learned potential and then PBEsol. The cells' scatter leaves a value unsure by several per cent or more, in all the methods alike, so close members' order is unsure. We haven't tested the size of the glass's cell, or the speed of its quench. This method missed its lab check on glasses. r²SCAN (or PBEsol, for one with moments) was off by a factor of 1.5 on average, where our limit for passing is 1.35, against the measured resistivities of 14 amorphous alloys of transition metals with Si, Al or N. It was too low for 12 of them, and sevenfold too low for the richest in Si. It also put two of Ti with Si in the wrong order, among three pairs that differ only in composition. All were of two elements, only one had N, and none had Cu, Ru, Rh, Ir, B, C, O or two transition metals."], "members": [{"member": "10.0 at.% N", "r²SCAN": 194.0, "PBEsol": 176.0, "LDA": 172.0}, {"member": "25.0 at.% N", "note": "Up to 8 of a cell's light atoms ended within 1.6 Å of another, and so are bonded to each other.", "r²SCAN": 233.0, "PBEsol": 216.0, "LDA": 213.0}, {"member": "40.0 at.% N", "note": "Up to 25 of a cell's light atoms ended within 1.6 Å of another, and so are bonded to each other.", "r²SCAN": 280.0, "PBEsol": 261.0, "LDA": 259.0}], "agreement": {"margin": 10.0, "all methods": {"on_each_member's_sign": {"agree": 3, "disagree": 0}, "on_each_pair's_order": {"agree": 3, "disagree": 0}}, "PBEsol against r²SCAN": {"on_each_member's_sign": {"agree": 3, "disagree": 0}, "on_each_pair's_order": {"agree": 3, "disagree": 0}, "mean_difference": -18.0, "mean_absolute_difference_as_percent_of_the_mean_size": 7.6, "mean_absolute_difference_in_changes_between_members_as_percent_of_their_mean_size": 2.3}, "LDA against r²SCAN": {"on_each_member's_sign": {"agree": 3, "disagree": 0}, "on_each_pair's_order": {"agree": 3, "disagree": 0}, "mean_difference": -21.0, "mean_absolute_difference_as_percent_of_the_mean_size": 8.9, "mean_absolute_difference_in_changes_between_members_as_percent_of_their_mean_size": 2.3}}}]}